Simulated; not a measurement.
{"material": "P4₁2₁2 TeO₂(101) on P6₃/mmc Co(10-11)", "what": "A dielectric film's permittivity, and the inverse capacitance of its ideal interface, calculated in r²SCAN+rVV10", "check_against_measurements": "The interface capacitance from this method failed its check against measurements, so it is only an ideal, abrupt interface's and shouldn't be taken for a real device's. On six measured capacitors it did worse than guessing, being about 60 m²/F too low for two of amorphous Al₂O₃, for which sapphire stood in, and from 7 too low to 9 too high for the others. The permittivities were far better than guessing, but also missed the bars that were set beforehand: the static one through a few crystals with soft modes, and the electronic one narrowly.", "cell": {"method": "Both lattices are from r²SCAN+rVV10 in VASP, and the electrode is strained to fit the film. This is the pair's smallest fit, whose faces needn't be those that would grow. The learned potential PET-MAD, with D3's dispersion, relaxed 32 placings and chose the endings and how the two lie. The potential has no spin, so it held the electrode rigid, with stand-ins for any Fe or Co. r²SCAN+rVV10 in our DFT code then relaxed the stack to 0.01 eV/Å, within any symmetry that it nearly had, and with the electrode's last 3 Å held where that potential left it. In DFT the electrode started as a ferromagnet. It wasn't searched for unstable modes, and nothing tests whether the two would react.", "film": {"bulk_lattice_lengths_A": [4.776, 4.776, 7.6], "atoms": 72, "thickness_between_outer_atoms_A": 23.3, "plane_at_the_interface_before_relaxing": "2 O and 1 Te"}, "electrode": {"bulk_lattice_lengths_A": [2.466, 2.466, 4.003], "atoms": 48, "thickness_between_outer_atoms_A": 10.2, "plane_at_the_interface_before_relaxing": "8 Co", "strain_in_the_plane": "−1.1% and −3.2%"}, "shortest_distance_across": "1.98 Å, from the electrode's Co to the film's O"}, "definitions": "The permittivity is along the film's normal. For a film of thickness t, 1/C per area is t/(ε ε₀) plus this one interface's inverse capacitance, and a capacitor's other interface adds its own. t counts from where the film would begin if all its atoms had the density of its middle, and each Å by which that plane is moved into the film adds 11.29/ε m²/F. A negative value only means that the film acts thinner than t. The added oxide thickness is the same quantity in Å of SiO₂. The electrode's imperfect screening is included. A small part of that, the Fermi level's rise within its bands, was worked out from its levels outside the program. Here t counts from 0.84 Å above the electrode's highest atom. Our DFT code's own output counts t from the input's dielectric_boundary, midway between the two sides, and lacks that small part, so it prints another value.", "with_relaxed_ions": {"method": "r²SCAN+rVV10, on 6×3 k-points with 0.15 eV of Gaussian smearing. A charged sheet over the film draws in 3×10¹² electrons per cm², and the values come from a straight line through the potential's change in the film. The ions relax in its field, at 0 K, with the film free along its normal and in shear but clamped in its plane. Constant forces cancel those that the first relaxation left.", "program": "Our DFT code (PAW, 500 eV)", "known_error": "The permittivity was a median of 4% from measurements at room temperature, on 39 crystals, but four of the five measured above 30 came out 18 to 110% too high. The inverse capacitance failed its check, and in trials on about 40 stacks a thicker film, a tighter relaxation or an electrode's finer k-mesh moved it by up to 0.8 m²/F, but for one that then fell into another structure.", "warnings": ["Some of these results are doubtful; see the notes after them."], "moment_of_the_cell_bohr_magnetons": 87.2, "errors_from_the_lines_bend_and_any_leak_alone": {"permittivity": 1.0, "inverse_capacitance_m2_per_F": 0.3}, "static_permittivity": 22.2, "inverse_interface_capacitance_m2_per_F": -1.5, "added_oxide_thickness_A": -0.5, "notes_on_the_results": {"warnings": ["The gate stack's results may be inaccurate because the permittivity varies by 5.0% near the middle of the film. Use a thicker film of one material."]}}, "with_frozen_ions": {"method": "r²SCAN+rVV10, on 6×3 k-points with 0.15 eV of Gaussian smearing. A charged sheet over the film draws in 3×10¹² electrons per cm², and the values come from a straight line through the potential's change in the film. The ions are frozen.", "program": "Our DFT code (PAW, 500 eV)", "known_error": "The permittivity was 5% too high on average, against 36 measured crystals. This inverse capacitance wasn't compared with measurements. A k-mesh twice as fine moved it by up to 0.3 m²/F on ten electrodes. VASP repeated it within 0.5 on five of the six stacks that had a value in both codes.", "moment_of_the_cell_bohr_magnetons": 87.2, "errors_from_the_lines_bend_and_any_leak_alone": {"permittivity": 0.04, "inverse_capacitance_m2_per_F": 0.2}, "electronic_permittivity": 5.22, "inverse_interface_capacitance_m2_per_F": -2.5, "added_oxide_thickness_A": -0.9}, "bulk_crystal": {"method": "The dielectric response of the film's bulk crystal in r²SCAN+rVV10, along the film's normal, at 0 K and in a fixed cell", "program": "our DFT code", "known_error": "Against measurements, the electronic value was 5% too high on average (41 crystals). The static one was a median of 5% off (43), but up to 60% too high where a mode is soft, and over three times too high in rutile.", "pressure_at_this_lattice_GPa": 0.4, "static_permittivity": 21.9, "electronic_permittivity": 5.22}, "structure": {"about": "As relaxed above. The first 72 atoms are the film's.", "cell_in_the_plane_A": [[4.776, 0.0], [0.0, 8.976]], "symbols": "Te O O O Te O O Te O O O Te Te O O O Te O O Te O O O Te Te O O O Te O O Te O O O Te Te O O O Te O O Te O O O Te Te O O O Te O O Te O O O Te Te O O O Te O O Te O O O Te Co Co Co Co Co Co Co Co Co Co Co Co Co Co Co Co Co Co Co Co Co Co Co Co Co Co Co Co Co Co Co Co Co Co Co Co Co Co Co Co Co Co Co Co Co Co Co Co", "positions_A": "4.92 5.70 40.66; 0.90 3.65 40.54; 4.08 7.44 40.78; 4.25 1.19 40.28; 2.89 8.90 39.97; 3.55 4.97 39.60; 1.23 6.37 39.19; 0.37 2.61 39.07; 1.78 1.38 38.84; 1.80 3.81 37.90; 3.30 8.25 38.24; 2.46 5.55 37.92; 4.86 8.57 36.78; 0.87 5.98 36.58; 4.32 1.39 36.60; 3.83 4.02 36.08; 2.71 2.51 35.80; 3.66 7.67 35.63; 1.28 9.00 35.10; 0.31 5.27 34.92; 1.44 3.78 34.67; 1.93 6.33 34.07; 3.26 1.92 34.08; 2.46 8.13 33.92; 4.86 2.16 32.73; 0.89 8.41 32.56; 4.34 3.97 32.52; 3.83 6.54 31.98; 2.71 5.04 31.69; 3.73 1.25 31.53; 1.34 2.61 31.06; 0.33 7.80 30.85; 1.44 6.31 30.56; 1.95 8.88 30.04; 3.27 4.44 29.98; 2.49 1.71 29.87; 4.89 4.70 28.64; 0.88 1.97 28.52; 4.35 6.50 28.44; 3.84 9.08 27.93; 2.73 7.58 27.62; 3.77 3.79 27.42; 1.38 5.15 27.00; 0.33 1.37 26.81; 1.44 8.84 26.51; 1.97 2.43 26.01; 3.29 7.00 25.91; 2.50 4.23 25.79; 4.90 7.23 24.57; 0.83 4.44 24.49; 4.38 9.03 24.32; 3.76 2.65 23.85; 2.71 1.11 23.56; 3.78 6.30 23.39; 1.38 7.61 22.89; 0.34 3.89 22.76; 1.35 2.33 22.47; 2.07 4.83 22.07; 3.23 9.54 21.83; 2.49 6.63 21.71; 4.91 0.73 20.61; 0.86 6.61 20.46; 4.31 2.48 20.08; 3.63 5.10 19.63; 2.71 3.47 19.31; 4.00 8.61 19.41; 1.64 1.13 19.14; 0.23 6.32 18.68; 1.15 4.70 18.15; 2.07 7.20 18.04; 3.32 3.21 17.49; 2.51 9.11 17.71; 3.67 0.80 6.00; 3.67 7.37 6.32; 0.09 8.79 7.93; 0.09 6.38 8.25; 3.65 7.76 9.87; 3.69 5.38 10.18; 0.07 6.72 11.81; 3.79 8.87 12.01; 3.85 5.63 13.80; 0.53 7.81 13.88; 3.75 0.16 15.59; 4.48 6.79 15.78; 0.09 5.29 6.00; 0.09 2.88 6.32; 1.28 4.30 7.93; 1.28 1.89 8.25; 0.09 3.28 9.87; 0.12 0.91 10.13; 1.29 2.27 11.82; 0.15 4.37 12.11; 0.07 1.23 13.69; 1.21 3.34 14.13; 0.73 4.64 16.22; -0.11 2.37 16.03; 1.28 0.80 6.00; 1.28 7.37 6.32; 2.48 8.79 7.93; 2.48 6.38 8.25; 1.27 7.75 9.87; 1.30 5.38 10.17; 2.44 6.71 11.84; 1.41 8.88 12.00; 1.47 5.64 13.99; 2.88 7.79 13.92; 1.25 0.24 15.61; 2.12 6.86 15.99; 2.48 5.29 6.00; 2.48 2.88 6.32; 3.67 4.30 7.93; 3.67 1.89 8.25; 2.47 3.28 9.87; 2.50 0.91 10.13; 3.67 2.26 11.77; 2.51 4.37 12.12; 2.47 1.20 13.75; 3.62 3.26 13.97; 3.08 4.60 15.79; 2.23 2.32 16.00"}, "run_times": ["structure search with the learned potential PET-MAD and D3 (120 atoms): 328 s on 16 vCPUs (AMD EPYC).", "r²SCAN+rVV10 relaxation of the stack in our DFT code (120 atoms): 1,921 s on 32 vCPUs (AMD EPYC).", "r²SCAN+rVV10 gating of the stack with frozen ions in our DFT code (120 atoms): 1,469 s on 32 vCPUs (AMD EPYC).", "r²SCAN+rVV10 gating of the stack with relaxed ions in our DFT code (120 atoms): 5,979 s on 60 vCPUs (Intel Xeon).", "r²SCAN+rVV10 dielectric response of the bulk crystal in our DFT code (12 atoms): 99 s on 16 vCPUs (AMD EPYC)."]}